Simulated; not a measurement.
{"formula": "Hf3Co2Cu3", "space_group": "P-62m", "property": "magnetic moments under pressure", "method": {"name": "r²SCAN, from cells of slightly less and more volume with the shape and atoms relaxed, at 0 K", "program": "dft", "known_error": "In our tests of r²SCAN on three strongly magnetic metals, the net moment's fall with pressure was within 12% of the measured one in two of them, but three times too small in YFe₂, and in 29 crystals whose d ln m/d ln V was 1 or more, another meta-GGA found no magnetic order in half, and typically differed by a factor of two in the rest."}, "notes": ["The values leave out spin–orbit coupling.", "The remaining notes are on the crystal's structure and ground state.", "r²SCAN puts the magnetic metals Cr, Fe and Co too low in energy beside many of their compounds, so one that has been made can seem unstable, most of all where that element is among its competing phases.", "r²SCAN can give a metal moments that are too large, or that the real one lacks, and can choose the wrong order."], "caution": "The crystal's structure or ground state is in some doubt; see the notes after the results.", "values": {"log_moment_slope_with_log_volume": 5.05, "hydrostatic_bulk_modulus_GPa": 143}, "structure": {"cell": {"a": 6.689, "c": 3.151}, "sites": [["Hf", "3f", 0.4113, 0, 0], ["Co", "2d", "1/3", "2/3", 0.5], ["Cu", "3g", 0.7769, 0, 0.5]], "relaxed_in": "r²SCAN", "starting_structure": "a calculated one from the Alexandria database"}, "ground_state": {"method": "r²SCAN", "program": "dft", "energy_above_hull_meV_per_atom": 132, "magnetic_order": "antiferromagnetic", "kind_of_order_is_decided_in_this_method": false}, "notes_on_the_results": {"notes": ["With 2% less and more volume (steps of 0.02 in ln V), and the shape and atoms relaxed, in the same magnetic order, the pressure changes by +2.98 and −2.73 GPa, which is a bulk modulus of 143 GPa. Each 1% of volume changes a by 0.36% and c by 0.27%.", "The integral of the spin density's size, which is 0.19 μB per atom, changes by −9.91% when squeezed and by +10.28% when stretched, so d ln m/d ln V is 5.05.", "The remaining notes are on the crystal's structure and ground state.", "The magnetic order is undecided, since the lowest states are too close to rank with confidence."]}, "run_times": {"this_property": ["r²SCAN relaxation in a fixed cell, 7 runs (8 atoms, 1,024 k-points, spin-polarised): from 33 s (1 step) to 69 s (4 steps) on 16 vCPUs (AMD EPYC), summing to 5.3 min."]}}